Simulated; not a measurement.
{"formula": "Cs2NiPuO6", "space_group": "P-3m1", "property": "orbital make-up of the electronic states", "method": {"name": "r²SCAN+U (U = 2.4 eV on Ni and 1 eV on Pu), with Löwdin's projections of the states", "program": "dft", "known_error": "We haven't tested it with a U on an f shell, and without a U another choice of orbitals often changes a share by 10 to 60% of itself, and typically moves a centre by 0.1 eV, or by 0.3 for an early metal's d and 0.7 for a metal's p."}, "notes": ["The DFT code projects the states on free atoms' orbitals, made orthogonal by Löwdin's method, and our own script averages over energy, so counts and shares are approximate.", "A shell's centre is the mean energy of the middle 80% of its filled states, over all its element's atoms, and its marks are the means around their 10% and 90% points. Its count includes its share of the bonds, so a formally empty shell has one too.", "What a shell has below the lowest energy that is counted, as in the 2s bands of N, O and F, is left out, so its count can be short.", "Energies are from the valence-band top, and states are counted down to −12 eV, or −17 for Cs 5p. A shell may have gaps between its marks, so its centre is a mean and needn't be a level. Weight in a distant band can pull a mark far out, and the centre too.", "The U lowers the filled states of the shell that it acts on and raises the empty ones, so these figures depend on its size.", "In reality the 5f states of Pu are much changed by spin–orbit coupling and by correlation, which are left out, so their figures are only a rough guide.", "The shares of the highest filled and the lowest empty state are means over any states that are degenerate with them. Those within 0.3 eV can differ, since a flatter band nearby can outweigh that state.", "The rest of the states lies in shells that aren't named, such as most elements' outer s, or in no orbital, as between the atoms. Most metals' empty p shells aren't projected on, so their neighbours' counts and shares take in part of that weight.", "The empty d shell of Cs isn't projected on, so the other atoms' shares take in part of that weight.", "The d shell of Pu is wide enough to take in part of the neighbours' states, so its weight in the filled states can be too high.", "These states are calculated without spin–orbit coupling, which would split Cs 5p.", "The remaining notes are on the crystal's structure and ground state.", "In our tests on oxides, the gap in r²SCAN with a U missed measured ones by 0.5 eV on average, and was about as often too wide as too narrow.", "r²SCAN+U can choose the wrong magnetic order, or give one to a crystal that really has none."], "caution": "The crystal's structure or ground state is in some doubt; see the notes after the results.", "structure": {"cell": {"a": 6.399, "c": 5.459}, "sites": [["Cs", "2d", "1/3", "2/3", 0.1958], ["Ni", "1a", 0, 0, 0], ["Pu", "1b", 0, 0, 0.5], ["O", "6i", 0.1335, 0.8665, 0.7376]], "relaxed_in": "r²SCAN+U (U = 2.4 eV on Ni and 1 eV on Pu)", "starting_structure": "a calculated one from the Alexandria database"}, "values": {"filled_shells": {"Cs 5p": {"electrons_per_atom": 5.9, "centre_eV": -6.77, "lower_mark_eV": -7.0, "upper_mark_eV": -6.0}, "Ni 3d": {"electrons_per_atom": 8.2, "centre_eV": -2.88, "lower_mark_eV": -5.1, "upper_mark_eV": -0.8}, "Pu 6d": {"electrons_per_atom": 1.6, "centre_eV": -4.04, "lower_mark_eV": -6.2, "upper_mark_eV": -2.3}, "Pu 5f": {"electrons_per_atom": 4.8, "centre_eV": -2.19, "lower_mark_eV": -3.7, "upper_mark_eV": -0.9}, "O 2p": {"electrons_per_atom": 4.6, "centre_eV": -2.32, "lower_mark_eV": -4.3, "upper_mark_eV": -0.6}}, "shares_within_0.3_eV_of_the_valence_band_top_percent": {"O 2p": 74, "Ni 3d": 18, "Pu 5f": 4, "the rest": 4}, "shares_within_0.3_eV_of_the_conduction_band_bottom_percent": {"O 2p": 67, "Pu 5f": 17, "Ni 3d": 3, "the rest": 13}, "shares_of_the_highest_filled_state_percent": {"O 2p": 78, "Ni 3d": 20, "Pu 6d": 1, "the rest": 1}, "shares_of_the_lowest_empty_state_percent": {"O 2p": 70, "Pu 5f": 16, "the rest": 14}}, "ground_state": {"method": "r²SCAN+U", "program": "dft", "energy_above_hull_meV_per_atom": 179, "magnetic_order": "antiferromagnetic"}, "notes_on_the_results": {"notes": ["The highest energy at which Cs 5p holds most of the states is −6.47 eV, and the next band begins 0.90 eV above that.", "The remaining notes are on the crystal's structure and ground state.", "The ground state's moments on plutonium are the spins alone, without the orbital moments that spin–orbit coupling brings. The real moments on plutonium, and their order, may be quite different, or they may vanish.", "The electrons with a U may settle in several states, and this is the lowest that a search found in this cell."]}, "run_times": {"this_property": ["r²SCAN+U single point with density of states (20 atoms, 90 k-points, 450-point k-mesh for the density of states, spin-polarised): 2.5 min on 16 vCPUs (Intel Xeon)."]}}